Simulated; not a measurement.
{"formula": "La2Cu4Ga3Sn", "space_group": "P-4m2", "property": "relaxed structure and formation energy", "method": {"name": "r²SCAN", "program": "dft", "known_error": "On alloys and other crystals with few anions or none in our tests, it missed measured formation enthalpies by 0.05 eV per atom and volumes by 1.5% on average. Its competing phases and elements may have used any of our builds. Put on one zero, their energies agreed within 0.13 meV per atom in nine of ten, but about one magnetic run in fifty ended in another state."}, "notes": ["A learned potential took the relaxation's first steps, and DFT finished it. No distortion of lower symmetry was looked for, except any that an order of spins or orbitals brings, so the crystal may be unstable against one.", "The values with spin–orbit coupling rest on a further run, with no atom moved. All the others leave it out.", "The hull is built from a list of measured and predicted phases of these elements, in the same method. Most of those were relaxed by a learned potential and then loosely by DFT, which in a few left the potential's cell as it was.", "In our tests the cohesive energies of 22 transition metals missed by 0.4 eV per atom on average, and a compound carries its elements' errors in proportion.", "The states at the Fermi level are averaged over about 0.1 eV.", "A label such as Cu1 counts that element's sites, in the structure's order.", "The formation energy is relative to double hcp La, fcc Cu, α-Ga and grey Sn.", "Our list of phases has no other structure of this formula, so none was compared.", "r²SCAN puts grey tin, the reference for Sn, about 0.1 eV per atom too far below white tin, the metal (against the real difference in Mehl et al., arXiv:2010.07168). So a metal's formation energy can be about 0.1 eV too high for each Sn atom, as our fit to measured intermetallics also finds, with a wide scatter. That changes its energy above the hull only where elemental Sn is a competing phase."], "values": {"formation_energy_eV_per_atom": -0.477, "energy_above_hull_meV_per_atom": 33, "cohesive_energy_eV_per_atom": 4.0, "band_gap_eV": 0.0, "states_at_fermi_level_per_eV_per_atom": 0.49, "unenhanced_sommerfeld_coefficient_mJ_per_K2_per_mol_of_atoms": 1.15, "density_g_per_cm3": 7.49, "volume_Å3_per_atom": 19.06, "magnetic_order": "none", "formation_energy_with_spin_orbit_eV_per_atom": -0.477, "band_gap_with_spin_orbit_eV": 0.0, "states_at_fermi_level_with_spin_orbit_per_eV_per_atom": 0.49, "dimensions_of_bonding": 3, "is_polar": false, "nearest_neighbours_Å": {"Cu–Ga": 2.45, "Cu–Sn": 2.6, "La–Cu": 3.25}, "neighbours": {"La": "8 Cu (4 at 3.25 and 4 at 3.29 Å), 6 Ga (4 at 3.27 and 2 at 3.46 Å) and 2 Sn at 3.46 Å", "Cu1 and Cu2": "4 Ga at 2.48 Å, 4 Cu at 3.05 Å and 4 La at 3.25 Å", "Cu3": "3 Ga (1 at 2.45 and 2 at 2.60 Å), 2 Sn at 2.60 Å and 4 La at 3.29 Å", "Ga1": "4 Cu at 2.60 Å, 4 Sn at 3.05 Å and 4 La at 3.46 Å [distorted cuboctahedron]", "Ga2": "5 Cu (1 at 2.45 and 4 at 2.48 Å) and 4 La at 3.27 Å", "Sn": "4 Cu at 2.60 Å, 4 Ga at 3.05 Å and 4 La at 3.46 Å [distorted cuboctahedron]"}, "shortest_distances_of_other_pairs_Å": {"Ga–Ga": 3.91}, "lowest_mixture_of_other_formulas": [{"formula": "LaCu9Ga4", "space_group": "I4/mcm", "share_of_atoms": 0.4, "formation_energy_eV_per_atom": -0.272, "structure_is_by_analogy": true}, {"formula": "LaCuSn", "space_group": "P6_3/mmc", "share_of_atoms": 0.3, "formation_energy_eV_per_atom": -0.668, "structure_is_from": "the Materials Project"}, {"formula": "LaCuGa3", "space_group": "I4mm", "share_of_atoms": 0.214, "formation_energy_eV_per_atom": -0.608}, {"formula": "LaGa2", "space_group": "P6/mmm", "share_of_atoms": 0.086, "formation_energy_eV_per_atom": -0.819, "structure_is_from": "the Materials Project"}], "energy_above_that_mixture_meV_per_atom": 33}, "structure": {"cell": {"a": 4.306, "c": 10.277}, "sites": [["La", "2g", 0, 0.5, 0.2364], ["Cu", "1a", 0, 0, 0], ["Cu", "1b", 0.5, 0.5, 0], ["Cu", "2g", 0, 0.5, 0.6424], ["Ga", "1c", 0.5, 0.5, 0.5], ["Ga", "2g", 0, 0.5, 0.8808], ["Sn", "1d", 0, 0, 0.5]], "relaxed_in": "r²SCAN", "before_relaxation": {"source": "a calculated one from the Alexandria database", "space_group": "P-4m2", "cell": {"a": 4.37, "c": 10.212}, "sites": [["La", "2g", 0, 0.5, 0.2369], ["Cu", "1a", 0, 0, 0], ["Cu", "1b", 0.5, 0.5, 0], ["Cu", "2g", 0, 0.5, 0.6416], ["Ga", "1c", 0.5, 0.5, 0.5], ["Ga", "2g", 0, 0.5, 0.88], ["Sn", "1d", 0, 0, 0.5]]}}, "notes_on_the_results": {"notes": ["No lower state came from starting with parallel or opposed spins."]}, "run_times": {"relaxation_and_ground_state": ["The learned potential PET-MAD, first guess at the structure, which DFT may not use (10 atoms): 10 s on 4 vCPUs (AMD EPYC).", "r²SCAN single point, 8 runs (10 atoms): from 12 s (192 k-points, light settings) to 38 s (192 k-points, spin-polarised, light settings) on 4 vCPUs (AMD EPYC), summing to 3.1 min.", "r²SCAN single point, 4 runs (20 atoms, spin-polarised, light settings): from 19 s (98 k-points) to 34 s (96 k-points) on 16 vCPUs (AMD EPYC), summing to 94 s.", "r²SCAN relaxation (10 atoms, 196 k-points, 5 steps): 23 s on 4 vCPUs (AMD EPYC).", "r²SCAN relaxation (10 atoms, 486 k-points, 4 steps): 24 s on 16 vCPUs (AMD EPYC).", "r²SCAN single point with band energies (10 atoms, 256 k-points, bands at 126 k-points): 15 s on 16 vCPUs (AMD EPYC).", "r²SCAN single point with density of states (10 atoms, 147 k-points, 1,176-point k-mesh for the density of states): 33 s on 4 vCPUs (AMD EPYC).", "r²SCAN+SOC single point with density of states (10 atoms, 147 k-points, 1,176-point k-mesh for the density of states): 42 s on 16 vCPUs (AMD EPYC).", "Together these used 63 vCPU-minutes."]}}